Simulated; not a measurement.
{"material": "amorphous SiO₂/largely crystalline HfO₂ with an oxide layer of 50% Be and 50% P, at 3.6×10¹⁴ cations/cm²", "family": "thinner and thicker dipole layers between amorphous silica and largely crystalline hafnia", "design": {"dopant": "P", "codopant": "Be", "share": 50, "cations": 4}, "added_cations_1e14_per_cm2": {"Be": 1.81, "P": 1.81}, "method": "Learned potentials made this structure. NEP89 quenched the two films, and PET-MAD relaxed them, and then, with every mass set to 25 u, melted the middle of the stack at 5000 K, held it at 3200 K for 4.5 ps, cooled it to 1400 K in 9 ps and then to 100 K, and relaxed it. r²SCAN at 500 eV (PAW, Γ point, dipole correction) then relaxed it for up to 12 steps, towards 0.12 eV/Å. Atoms tagged 0 stayed where the potentials put them, and those tagged 2 moved as one body. The undoped stacks' and crystalline oxides' values were calculated beforehand in the DFT code, with the same PAW files. A threshold shift is the vacuum step of a blank, which is the same stack with a layer of HfO₂, less this stack's. In trials with P alone, at eight cations a cell, no chain of bonds joined the silica to the hafnia in 3 of 16 cells. The shift of such a cell is that of two separate faces with the oxide between them, and not of a bonded gate stack. The blank's layer has as many cations as this one. What HSE06 adds to the blank is taken from a blank with eight. No cell was tested for whether bonds still join the silica to the hafnia.", "check_against_measurements": "At this dose the method failed its check. With La, Al and Y, mean shifts from the blank were 0.165 V off, where predicting no shift gives 0.166, though the three came out in the measured order. From the stack with no layer, which wasn't the check's zero, they were 0.05 V off. The measured values were interpolated or scaled from other doses, and the other elements and quantities are unchecked at this one. No measured shift was compared for Be. No measured shift was compared for P.", "limits": "There is no silicon channel, gate metal or fixed charge, and the layer was put at the interface by hand. The potentials have no explicit long-range electrostatics. PET-MAD's energies favour large dipoles more than r²SCAN's do, so it probably exaggerates differences between layers. The slab's free faces can set its gap. The melt's height is fixed by an assumed volume for each oxide, which the added thickness mostly repeats.", "note": "This is one small glass. Its step scatters from glass to glass by 0.6 to 1.2 V, depending on the layer, so only the mean of many is a prediction. A state's shares are as the DFT code divides it among the atoms, and another division would give other shares.", "zero_of_the_shifts": "The blank only adds HfO₂ to HfO₂, which should shift nothing, yet its vacuum step lies 0.21 ± 0.05 V from that of the stack with no layer, for an unknown cause. So the zero of these shifts is unsure by about that much, and those from the blank were mostly more negative than the measured ones. This layer's mean shift is negative from the blank and positive from the stack with no layer, so the calculation doesn't show which way it moves a threshold.", "threshold_shift_of_all_cells_V": {"mean": -0.17, "standard_error": 0.089, "cells": 127, "mean_from_the_stack_with_no_layer": 0.041}, "r2SCAN": {"vacuum_step_hafnia_less_silica_eV": -1.649, "slab_gap_eV": 3.638, "highest_filled_state_shares": {"Si": 0.0, "O": 0.96, "Hf": 0.04, "Be": 0.0, "P": 0.0}, "lowest_empty_state_shares": {"Si": 0.0, "O": 0.45, "Hf": 0.55, "Be": 0.0, "P": 0.0}, "threshold_shift_V": -0.287, "largest_force_left_eV_per_angstrom": 0.09, "dopants": {"Be": {"effective_coordination_number": 2.77, "oxygen_bond_angstrom": 1.539, "share_of_its_oxygens_on_Si": 0.67, "share_of_its_oxygens_on_Hf": 0.17}, "P": {"effective_coordination_number": 3.97, "oxygen_bond_angstrom": 1.533, "share_of_its_oxygens_on_Si": 0.0, "share_of_its_oxygens_on_Hf": 0.75}}, "Si_O_Si_bridges": 44, "oxygens_on_one_Si": 9, "O_O_bonds": 0}, "structure_from_the_learned_potentials": {"cell_angstrom": [10.5, 10.5, 28.0], "elements": "Si O O O O Si Si O O O Si O Si O O Si Si O Si Si O O O O O O O Si O O Si O O O O O O O Si O Si Si O O Si O Si O O O O Si O O O O Si O O O Si O O Si O O Si O O Si Si Si O Hf Hf O O O O O O O O Hf O Hf O O O O O Hf O Hf O Hf O O O O O Hf Hf O O Hf Hf O O O O O Hf Hf O O O O Hf Hf O O O O Hf Hf O O O O Hf Hf O O Hf Hf O Hf Hf O O O Hf O O O O O Be Be P P O O O", "tags": "00000101101101110010101010110010110000110110010101101101111000011010010022122212111111222121212112212111221211122211112212211211122222211221221111111111111", "positions_angstrom": [[2.89, 8.423, 5.918], [7.888, 6.806, 6.266], [8.286, 2.009, 7.244], [9.665, 8.575, 5.77], [4.387, 8.602, 5.342], [1.873, 0.582, 14.907], [6.776, 9.222, 8.799], [4.179, 3.54, 9.79], [1.309, 6.087, 11.88], [8.072, 8.752, 7.935], [0.582, 9.904, 12.52], [10.16, 4.592, 10.572], [1.938, 3.24, 6.985], [7.13, 0.168, 9.439], [5.909, 4.625, 11.797], [9.254, 5.816, 10.006], [1.843, 8.073, 8.459], [3.144, 2.26, 6.505], [0.862, 7.448, 11.144], [1.388, 6.0, 6.46], [5.871, 2.056, 10.745], [4.971, 0.527, 5.753], [6.977, 10.164, 12.009], [1.742, 9.541, 5.56], [7.029, 7.218, 15.636], [8.966, 5.626, 8.454], [10.037, 7.207, 10.245], [10.331, 2.117, 13.18], [0.643, 9.047, 7.918], [0.4, 2.81, 6.681], [0.57, 1.198, 10.227], [2.182, 4.626, 6.222], [1.974, 8.028, 10.077], [1.156, 1.994, 14.288], [7.006, 9.18, 5.508], [5.868, 2.868, 6.197], [1.496, 6.551, 7.991], [10.315, 5.756, 6.162], [7.003, 5.8, 12.159], [6.545, 7.343, 12.432], [8.16, 8.385, 6.341], [5.842, 3.052, 12.176], [9.889, 0.342, 13.142], [10.125, 0.452, 6.29], [8.85, 5.644, 6.831], [2.165, 1.545, 10.07], [0.329, 9.528, 6.38], [4.658, 9.052, 12.224], [4.987, 1.571, 8.256], [10.464, 2.104, 11.484], [6.274, 8.347, 10.076], [9.874, 1.693, 7.262], [0.59, 10.239, 10.914], [7.895, 5.831, 10.83], [2.157, 7.042, 5.482], [5.331, 8.976, 14.896], [6.111, 8.734, 11.668], [2.136, 3.814, 11.271], [0.447, 8.318, 12.449], [5.635, 9.435, 7.672], [4.702, 1.822, 6.664], [6.578, 3.609, 8.558], [3.113, 8.473, 7.535], [0.8, 4.573, 11.724], [3.397, 1.068, 15.281], [1.97, 3.516, 8.57], [2.641, 3.093, 9.947], [10.328, 1.296, 8.746], [8.047, 4.34, 6.367], [5.451, 2.707, 9.288], [7.188, 3.207, 7.089], [5.518, 9.542, 6.059], [3.517, 2.104, 20.83], [0.016, 0.634, 22.223], [4.489, 3.263, 15.149], [7.012, 2.103, 20.834], [5.262, 4.591, 22.6], [5.268, 7.032, 22.651], [1.352, 0.855, 18.655], [5.268, 9.84, 22.596], [1.852, 10.214, 13.504], [7.688, 5.329, 13.531], [5.414, 7.863, 19.008], [5.006, 0.434, 16.514], [4.639, 2.458, 17.081], [7.65, 10.001, 18.552], [0.014, 4.632, 20.643], [0.011, 7.355, 20.838], [0.022, 9.883, 20.639], [8.857, 8.548, 18.973], [1.769, 9.838, 22.594], [3.528, 7.833, 18.099], [3.514, 4.632, 20.644], [0.54, 9.812, 18.027], [0.015, 2.106, 20.837], [6.056, 5.884, 19.066], [9.297, 0.502, 18.057], [3.515, 7.353, 20.84], [8.763, 4.591, 22.598], [8.562, 3.028, 18.88], [7.019, 7.351, 20.831], [3.421, 3.861, 18.14], [7.739, 0.839, 13.798], [7.202, 5.296, 17.672], [1.769, 1.779, 22.646], [3.518, 0.633, 22.221], [0.73, 4.051, 15.245], [8.761, 7.036, 22.658], [6.51, 3.696, 15.821], [9.64, 5.153, 15.677], [5.409, 3.738, 19.037], [3.521, 9.878, 20.639], [7.015, 5.885, 22.227], [8.763, 3.221, 21.125], [4.179, 5.751, 18.2], [1.746, 8.359, 18.858], [6.249, 1.136, 15.066], [0.253, 3.891, 13.132], [7.014, 0.636, 22.226], [8.764, 8.471, 21.122], [7.18, 2.357, 12.668], [1.762, 4.588, 22.599], [8.769, 9.844, 22.591], [6.413, 1.083, 18.034], [7.741, 5.331, 15.482], [1.764, 8.469, 21.122], [6.708, 9.385, 16.82], [1.712, 3.424, 18.987], [3.485, 7.347, 13.847], [5.263, 1.784, 22.653], [5.264, 3.223, 21.125], [5.268, 8.469, 21.124], [1.759, 7.03, 22.652], [7.015, 9.881, 20.642], [0.01, 5.884, 22.228], [6.814, 3.034, 17.779], [2.692, 3.776, 16.247], [1.766, 3.221, 21.123], [3.512, 5.883, 22.23], [3.911, 9.592, 17.403], [8.763, 1.784, 22.652], [7.016, 4.629, 20.643], [10.48, 2.33, 18.481], [0.122, 2.88, 16.698], [9.102, 2.299, 14.235], [1.104, 10.276, 16.107], [3.057, 7.087, 16.285], [1.877, 5.637, 14.649], [4.418, 8.512, 13.604], [6.799, 0.664, 10.788], [3.197, 6.347, 14.939], [6.762, 8.689, 15.408], [7.843, 9.363, 14.594], [4.37, 5.306, 14.982], [4.628, 2.858, 13.209]]}, "structure_after_r2SCAN": {"cell_angstrom": [10.5, 10.5, 28.0], "elements": "Si O O O O Si Si O O O Si O Si O O Si Si O Si Si O O O O O O O Si O O Si O O O O O O O Si O Si Si O O Si O Si O O O O Si O O O O Si O O O Si O O Si O O Si O O Si Si Si O Hf Hf O O O O O O O O Hf O Hf O O O O O Hf O Hf O Hf O O O O O Hf Hf O O Hf Hf O O O O O Hf Hf O O O O Hf Hf O O O O Hf Hf O O O O Hf Hf O O Hf Hf O Hf Hf O O O Hf O O O O O Be Be P P O O O", "tags": "00000101101101110010101010110010110000110110010101101101111000011010010022122212111111222121212112212111221211122211112212211211122222211221221111111111111", "positions_angstrom": [[2.89, 8.423, 5.918], [7.888, 6.806, 6.266], [8.286, 2.009, 7.244], [9.665, 8.575, 5.77], [4.387, 8.602, 5.342], [2.005, 0.49, 14.784], [6.776, 9.222, 8.799], [4.198, 3.529, 9.791], [1.346, 6.018, 11.839], [8.072, 8.752, 7.935], [0.701, 9.844, 12.443], [10.169, 4.546, 10.552], [1.938, 3.24, 6.985], [7.136, 0.162, 9.425], [5.977, 4.56, 11.818], [9.281, 5.79, 9.995], [1.843, 8.073, 8.459], [3.144, 2.26, 6.505], [0.912, 7.39, 11.129], [1.388, 6.0, 6.46], [5.905, 2.022, 10.712], [4.971, 0.527, 5.753], [7.05, 10.1, 11.963], [1.742, 9.541, 5.56], [7.117, 7.091, 15.512], [8.966, 5.626, 8.454], [10.07, 7.17, 10.254], [10.421, 2.034, 13.136], [0.643, 9.047, 7.918], [0.4, 2.81, 6.681], [0.61, 1.151, 10.185], [2.182, 4.626, 6.222], [2.011, 7.993, 10.071], [1.275, 1.913, 14.196], [7.006, 9.18, 5.508], [5.868, 2.868, 6.197], [1.496, 6.551, 7.991], [10.315, 5.756, 6.162], [7.054, 5.761, 12.132], [6.561, 7.293, 12.41], [8.16, 8.385, 6.341], [5.932, 2.975, 12.141], [10.019, 0.264, 13.105], [10.125, 0.452, 6.29], [8.85, 5.644, 6.831], [2.205, 1.5, 10.014], [0.329, 9.528, 6.38], [4.707, 9.048, 12.161], [4.987, 1.571, 8.256], [10.508, 2.043, 11.447], [6.305, 8.304, 10.047], [9.874, 1.693, 7.262], [0.65, 10.181, 10.843], [7.906, 5.814, 10.786], [2.157, 7.042, 5.482], [5.438, 8.877, 14.784], [6.155, 8.689, 11.629], [2.155, 3.741, 11.258], [0.526, 8.266, 12.432], [5.635, 9.435, 7.672], [4.702, 1.822, 6.664], [6.578, 3.609, 8.558], [3.113, 8.473, 7.535], [0.822, 4.511, 11.69], [3.514, 0.97, 15.198], [1.97, 3.516, 8.57], [2.667, 3.053, 9.921], [10.328, 1.296, 8.746], [8.047, 4.34, 6.367], [5.463, 2.698, 9.281], [7.188, 3.207, 7.089], [5.518, 9.542, 6.059], [3.689, 1.906, 20.669], [0.189, 0.436, 22.062], [4.613, 3.184, 15.061], [7.185, 1.906, 20.674], [5.434, 4.393, 22.439], [5.44, 6.834, 22.49], [1.494, 0.629, 18.486], [5.441, 9.643, 22.435], [2.012, 10.171, 13.355], [7.84, 5.292, 13.449], [5.602, 7.708, 18.861], [5.126, 0.311, 16.403], [4.791, 2.334, 16.97], [7.796, 9.824, 18.403], [0.186, 4.434, 20.482], [0.183, 7.157, 20.677], [0.194, 9.685, 20.478], [9.023, 8.38, 18.804], [1.942, 9.64, 22.433], [3.695, 7.678, 17.98], [3.686, 4.434, 20.483], [0.661, 9.602, 17.851], [0.187, 1.908, 20.676], [6.235, 5.717, 18.934], [9.442, 0.32, 17.89], [3.687, 7.155, 20.679], [8.935, 4.393, 22.438], [8.721, 2.842, 18.729], [7.191, 7.153, 20.671], [3.592, 3.717, 18.044], [7.853, 0.732, 13.718], [7.392, 5.152, 17.558], [1.941, 1.582, 22.485], [3.69, 0.436, 22.06], [0.865, 3.96, 15.169], [8.933, 6.838, 22.497], [6.634, 3.612, 15.693], [9.789, 5.056, 15.631], [5.595, 3.579, 18.893], [3.693, 9.68, 20.478], [7.187, 5.687, 22.066], [8.935, 3.023, 20.964], [4.358, 5.605, 18.076], [1.9, 8.183, 18.71], [6.398, 1.027, 15.006], [0.305, 3.817, 13.097], [7.186, 0.438, 22.065], [8.937, 8.273, 20.962], [7.271, 2.252, 12.598], [1.935, 4.39, 22.438], [8.941, 9.646, 22.43], [6.576, 0.932, 17.914], [7.896, 5.23, 15.393], [1.936, 8.271, 20.962], [6.846, 9.246, 16.688], [1.883, 3.212, 18.85], [3.558, 7.283, 13.729], [5.435, 1.586, 22.492], [5.436, 3.025, 20.964], [5.44, 8.271, 20.963], [1.931, 6.832, 22.491], [7.188, 9.683, 20.481], [0.182, 5.686, 22.067], [6.981, 2.862, 17.622], [2.846, 3.695, 16.163], [1.938, 3.024, 20.962], [3.684, 5.685, 22.069], [4.088, 9.428, 17.281], [8.935, 1.586, 22.491], [7.188, 4.431, 20.483], [10.65, 2.12, 18.336], [0.297, 2.726, 16.578], [9.187, 2.212, 14.188], [1.229, 10.133, 15.935], [3.207, 6.965, 16.172], [1.995, 5.542, 14.543], [4.486, 8.456, 13.518], [6.843, 0.639, 10.779], [3.318, 6.256, 14.806], [6.87, 8.564, 15.276], [7.957, 9.228, 14.463], [4.489, 5.218, 14.802], [4.706, 2.724, 13.143]]}, "run_times": ["melt and quench of 2 cells with the learned potential PET-MAD, 64 runs (155 atoms): 3,953 to 5,178 s each on 4 vCPUs (AMD EPYC).", "r²SCAN relaxation, 128 runs (155 atoms): 99 to 904 s each on 16 vCPUs (AMD EPYC, Intel Xeon).", "HSE06 single point, 3 runs (155 atoms): 358 to 512 s each on 16 vCPUs (AMD EPYC)."]}